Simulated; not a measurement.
{"formula": "Co5RhIr4", "space_group": "P-1", "property": "magnetic ground state among collinear orders", "method": {"name": "r²SCAN", "program": "dft", "known_error": "On metals of V to Ni other than oxides and halides in our tests, it told rightly whether a magnet has a net moment or is an antiferromagnet in 82 of 96, made strong magnets' net moments 14% too large on average, and gave moments to 13 of 22 that have no magnetic order. Its competing phases and elements may have used any of our builds. Put on one zero, their energies agreed within 0.13 meV per atom in nine of ten, but about one magnetic run in fifty ended in another state."}, "notes": ["The moments are spins alone, and a site's is that within a sphere whose radius is about 0.4 of its atom's shortest bond.", "A label such as Co1 counts that element's sites, in the structure's order.", "The values with spin–orbit coupling rest on a further run, with no atom moved and the spins started along c. All the others leave it out.", "r²SCAN puts the magnetic metals Cr, Fe and Co too low in energy beside many of their compounds, so one that has been made can seem unstable, most of all where that element is among its competing phases.", "Plain r²SCAN's moments in the antiferromagnetic metals that we tested were about right where the measured ones are large, but 1 to 2 μB too high where those are about 2 μB or less. Plain r²SCAN also gives moments, small or large, to many metals that have no magnetic order."], "caution": "Some of these results are doubtful; see the notes after them.", "structure": {"cell": {"a": 4.412, "b": 5.166, "c": 6.011, "alpha": 76.55, "beta": 74.17, "gamma": 77.29}, "sites": [["Co", "1a", 0, 0, 0], ["Co", "2i", 0.199, 0.8007, 0.5981], ["Co", "2i", 0.3987, 0.6017, 0.2018], ["Rh", "1c", 0, 0.5, 0], ["Ir", "2i", 0.2, 0.3, 0.5994], ["Ir", "2i", 0.4025, 0.1013, 0.1988]], "relaxed_in": "r²SCAN", "starting_structure": "a calculated one from the Alexandria database"}, "values": {"magnetic_order": "antiferromagnetic", "kind_of_order_is_decided_in_this_method": true, "net_moment_μB_per_formula_unit": 0.0, "site_moments_μB": {"Co1": [2.09, -2.09], "Co2": [2.06, -2.06], "Co3": [2.09, -2.09]}, "with_spin_orbit": {"sizes_of_spin_moments_μB": {"Co": 2.05}}, "without_it_on_the_same_k_points": {"sizes_of_spin_moments_μB": {"Co": 2.08}}, "list_of_orders": [{"order": "the ground state's order (spins opposed in all of the Co2–Co3 pairs at 3.61 Å)", "energy_meV_per_magnetic_atom": -11.0}, {"order": "parallel spins (0.9 μB on Rh and 0.8 μB on Ir)", "energy_meV_per_magnetic_atom": 0}, {"order": "spins opposed in half of the Co2–Ir1 pairs at 2.61 Å, none of the Co1–Rh pairs at 2.61 Å and none of the Co2–Co3 pairs at 3.61 Å (0.7 μB on Rh and 0.2 μB on Ir)", "energy_meV_per_magnetic_atom": 31}, {"order": "spins opposed in all of the Co2–Ir1 pairs at 2.61 Å, none of the Co1–Rh pairs at 2.61 Å and all of the Co2–Co3 pairs at 3.61 Å (0.5 μB on Rh and 0.3 μB on Ir)", "energy_meV_per_magnetic_atom": 83}]}, "ground_state": {"method": "r²SCAN", "program": "dft", "energy_above_hull_meV_per_atom": 73}, "notes_on_the_results": {"notes": ["By their coarse meshes of k-points, the list's energies can be several meV off.", "Spins are parallel out to 2.72 Å, and opposed in all of the Co1–Co3 pairs at 3.50 Å and in all of the Co2–Co3 pairs at 3.50 Å. The spins form alternating (110) layers, 3.5 Å apart.", "This is the lowest state found from 47 collinear starts. The list's distances and energies, per Co, are from rougher runs with fewer k-points, on the structure relaxed from parallel spins. With the two compared states relaxed and with the full k-points, this state lies 34 meV per Co below parallel spins. The list leaves out further states, from +56 up.", "This order ends lower than in the list, after a relaxation that strains the crystal by up to 3.3%."]}}